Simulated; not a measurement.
{"property": "formation energy and charge levels of a defect in a 2D semiconductor or insulator", "host": "monolayer WS₂ (2H)", "formula": "WS2", "defect": "an adatom of Ca", "symbol": "Ca_ad", "series": ["Adatoms on monolayer WS₂, with what is put in changing", "Monolayers with Ca as an adatom, with the host changing"], "method": "Plane-wave PAW DFT in our DFT code, on a free-standing monolayer that repeats only in its plane, with no symmetry and no vibrations. r²SCAN+rVV10 made 94 rough relaxations in a cell of 48 sites at one k-point, from different sites, remade bonds, random moves and net spins, and from the lowest neutral shapes among 120 relaxations in the learned potential PET-MAD and in another. r²SCAN+rVV10 relaxed the lowest few at each charge in the main cell of 108 sites at Γ, and HSE06, which has no dispersion here, relaxed the lowest few of those, and each charge's shape at the next. r²SCAN+rVV10 also tried HSE06's lowest. rev-vdW-DF2 relaxed only r²SCAN+rVV10's lowest, or failing that HSE06's. Each of these three functionals has its own lattice, which is held. Forces were brought under 0.025 eV/Å. The charges from −2 to +2 were tried. The screened hybrid is a single point on HSE06's structure. It is r²SCAN with a share of exact exchange that follows the sheet's calculated screening, from 7% at short range to 100% at long range. Spin–orbit coupling is only in the values that name it, which are single points with any moment along the normal. Each listed charge's lowest state in the main cell was tested by our DFT code's search for lower electronic states. A charged cell is corrected to a lone defect by our own form of the dielectric-slab correction (after Komsa and others, Phys. Rev. X 4, 031044), with r²SCAN+rVV10's static polarisabilities and the far atoms' potentials.", "lab_check_and_known_error": "This kind missed its lab check for levels, sites and ionisation energies, and passed it for the type of doping. The levels were measured by tunnelling in Mo and W dichalcogenides on substrates, while these sheets are free, and are themselves uncertain by 0.1 to 0.35 eV. With spin–orbit shifts added, HSE06's one-electron levels missed 21 measured depths by 0.30 eV on average (14% of the gap, against a mark of 10%), mostly by being shallower, and ordered 87% of clearly different pairs rightly. Its charge transition levels missed 12 by 0.29 eV (15%), the screened hybrid's by 0.27 (14%), and both ordered only 55% rightly. HSE06 had the measured type of doping in 24 of 26 cases, and the site, shape or spin in 10 of 14, some of them measured on thicker crystals, and two hosts' ionisation energies missed by 3% on average. Before doubtful measurements were set aside those were 25 of 29, 10 of 15 and, for three hosts, 6%. No formation energy was checked against a measurement. In r²SCAN+rVV10, and mostly in Mo and W dichalcogenides, a cell about twice as large moved formation energies and levels by 0.02 eV on average (under 1% of the mean energy or gap), though a shallow carrier's can move by 0.2. In that functional VASP repeated 49 formation energies to 0.02 eV on average (0.7% of their mean size), and 99 levels to under 0.01 eV (0.3% of the gap). In 59 cases from across this kind, a search with three times the starts found an HSE06 state that was over 0.1 eV lower (4% of a typical gap) at 10 of 195 charges, by up to 0.85 eV, though at none in a Mo or W dichalcogenide.", "definitions": "A defect counts as named while its guests stay near their sites and no other atom leaves its own by most of a bond. Other defects of the same atoms, such as swaps, weren't searched in full. Charge transition levels are thermodynamic, between the lowest shapes and spins found at each charge, and include the weakly screened energy of charging a sheet in vacuum. Of the band gaps, only the screened hybrid's and G₀W₀'s have that energy too, so a level just beyond another method's edge (a negative depth) can be inside a free sheet's gap. The screened hybrid's depths can be a few tenths of an eV too large, as its gap is mostly wider than G₀W₀'s and lacks spin–orbit coupling. A substrate or a dielectric would narrow the gap, and make donors and acceptors shallower. A carrier spreads over the cell if its mean weight on the outer half of the atoms is over 60% of that on all. A charge that is only such a carrier isn't counted, and a method that doesn't hold a charge has no value for its levels. A defect that is positive at mid-gap acts as a donor, and one that is negative as an acceptor, while a neutral one may still be a deep trap. There two charges are given where a level lies within 0.1 eV, and a neutral defect's spread carrier counts as given up. The screening length is 2π times the in-plane polarisability. One-electron levels are Kohn–Sham eigenvalues above that method's valence band, aligned by the far atoms with no charge correction. They're among the ten bands on either side of the last filled one, less those that spread over the cell. Without spin or spin–orbit coupling each holds two electrons. HSE06's solid reservoirs have r²SCAN+rVV10's cells, which are scaled to its own minimum unless they hold layers, chains or molecules. In a limit that is rich in one of the host's elements, the monolayer sets the other's, and no further compound is considered. A method in which the monolayer is unstable against its elements has no such limits. Heights count from the bent sheet, and nearest atoms are in Å from the defect's middle, with z along the normal. Moments are Hirshfeld's. A small v is a vacancy.", "notes": ["Ca_ad(0) is counted, in r²SCAN+rVV10 and the runs that start from it, with a net spin of 0 μB.", "Ca_ad(0) has another spin within 0.05 eV in HSE06, so its spin is undecided.", "At the charge -1, r²SCAN+rVV10 didn't hold a further electron at the defect.", "At the charge -2, r²SCAN+rVV10 didn't hold a further electron at the defect."], "host_values": {"lattice_constants_Å": {"HSE06": [3.159], "r²SCAN+rVV10": [3.17], "rev-vdW-DF2": [3.173]}, "bonds_in_HSE06_Å": {"W–S": [2.4]}, "band_gap_eV": {"HSE06": 2.36, "screened hybrid": 2.93, "r²SCAN+rVV10": 1.97, "rev-vdW-DF2": 1.86, "r²SCAN+rVV10 with spin–orbit coupling": 1.71, "G₀W₀ from r²SCAN, on HSE06's structure": 2.7}, "valence_band_from_the_vacuum_eV": {"HSE06": -6.11, "screened hybrid": -6.43, "r²SCAN+rVV10": -5.95, "rev-vdW-DF2": -5.93, "r²SCAN+rVV10 with spin–orbit coupling": -5.72}, "static_screening_length_in_r²SCAN+rVV10_Å": 37.7, "formation_energy_eV_per_formula_unit": {"HSE06": -2.74, "r²SCAN+rVV10": -2.55, "rev-vdW-DF2": -2.49}}, "formation_energy_when_neutral_eV": {"caution": "Some of these results are doubtful; see the notes after them.", "from fcc Ca": {"HSE06": 1.2, "r²SCAN+rVV10": 0.89, "rev-vdW-DF2": 0.75}, "notes_on_the_results": {"caution": ["A carrier spreads over the cell, so this value depends on the cell's size. In r²SCAN+rVV10 it moves by +0.19 eV from Γ to the zone's boundary. At the charge 0, r²SCAN+rVV10 has another shape or spin than HSE06, and rev-vdW-DF2 starts from that."]}}, "energy_released_as_the_free_neutral_atom_joins_the_sheet_eV": {"HSE06": 0.6, "r²SCAN+rVV10": 1.32, "rev-vdW-DF2": 1.12}, "charge_with_the_Fermi_level_at_mid_gap": {"HSE06": "+1", "screened hybrid": "+1", "r²SCAN+rVV10": "+1", "rev-vdW-DF2": "+1"}, "charges_stable_within_the_gap": {"HSE06": [2, 1, 0], "screened hybrid": [2, 1, 0]}, "charge_transition_levels": [{"transition": "(+2/+1)", "from_the_vacuum_eV": {"HSE06": -5.51, "screened hybrid": -5.49, "r²SCAN+rVV10": -5.52, "rev-vdW-DF2": -5.76, "r²SCAN+rVV10 with spin–orbit coupling": -5.52}, "above_the_valence_band_eV": {"HSE06": 0.6, "screened hybrid": 0.94, "r²SCAN+rVV10": 0.43, "rev-vdW-DF2": 0.17, "r²SCAN+rVV10 with spin–orbit coupling": 0.2}, "below_the_conduction_band_eV": {"HSE06": 1.76, "screened hybrid": 1.99, "r²SCAN+rVV10": 1.54, "rev-vdW-DF2": 1.69, "r²SCAN+rVV10 with spin–orbit coupling": 1.51}}, {"transition": "(+1/0)", "caution": "Some of these results are doubtful; see the notes after them.", "from_the_vacuum_eV": {"HSE06": -4.29, "screened hybrid": -4.33, "r²SCAN+rVV10": -4.45, "rev-vdW-DF2": -4.63, "r²SCAN+rVV10 with spin–orbit coupling": -4.48}, "above_the_valence_band_eV": {"HSE06": 1.83, "screened hybrid": 2.1, "r²SCAN+rVV10": 1.5, "rev-vdW-DF2": 1.3, "r²SCAN+rVV10 with spin–orbit coupling": 1.24}, "below_the_conduction_band_eV": {"HSE06": 0.54, "screened hybrid": 0.83, "r²SCAN+rVV10": 0.47, "rev-vdW-DF2": 0.57, "r²SCAN+rVV10 with spin–orbit coupling": 0.47}, "notes_on_the_results": {"caution": ["A carrier spreads over the cell, so this is a shallow, band-like level whose depth is mostly set by the cell's size, above all in the screened hybrid. In r²SCAN+rVV10 it moves by +0.19 eV from Γ to the zone's boundary. At the charge 0, r²SCAN+rVV10 has another shape or spin than HSE06, and rev-vdW-DF2 starts from that."]}}], "agreement_of_the_methods": "HSE06, r²SCAN+rVV10 and rev-vdW-DF2 agree on the sign of the formation energy from the elements, and span 0.45 eV, or 37% of the largest. HSE06, screened hybrid, r²SCAN+rVV10 and rev-vdW-DF2 agree on its charge at mid-gap. From the vacuum, the 4 functionals' (+2/+1) levels span 0.27 eV, or 11% of HSE06's gap. From the vacuum, the 4 functionals' (+1/0) levels span 0.34 eV, or 14% of HSE06's gap.", "states": [{"charge": 2, "method": "HSE06", "net_spin_μB": 0, "structure": "One Ca lies 1.93 Å beyond the sheet's outer plane of atoms, in line with a site of W along the normal, with 3 S at 2.69 Å and 1 W at 3.47 Å.", "Bader_charges_e": ["Ca +1.62"], "one_electron_levels_in_the_gap_eV": {"HSE06": ["2.08: empty, 37% on W, 35% on S, 28% on Ca", "2.26 (×2): empty, 40% on S, 39% on W, 21% on Ca"], "r²SCAN+rVV10 with spin–orbit coupling": ["1.49 (×4): empty", "1.53 (×2): empty", "1.68 (×2): empty"]}, "charge_correction_eV": 3.98, "nearest_atoms": ["Ca 0.00 0.00 3.53", "S 0.00 1.87 1.60", "S 1.62 -0.94 1.60", "S -1.62 -0.94 1.60", "W 0.00 0.00 0.06"], "next_states_found": [{"higher_by_eV": {"HSE06": 0.11}, "net_spin_μB": 0, "structure": "One Ca lies 1.91 Å beyond the sheet's outer plane of atoms, in a hollow, with 3 S at 2.67 Å and 3 W at 3.91 Å."}]}, {"charge": 1, "method": "HSE06", "net_spin_μB": 1, "structure": "One Ca lies 2.13 Å beyond the sheet's outer plane of atoms, in line with a site of W along the normal, with 3 S at 2.82 Å and 1 W at 3.66 Å.", "largest_moments_μB": ["Ca 0.55"], "Bader_charges_e": ["Ca +1.20"], "one_electron_levels_in_the_gap_eV": {"HSE06": ["1.81: up, filled, 53% on Ca, 27% on S, 20% on W"], "r²SCAN+rVV10 with spin–orbit coupling": ["1.40: filled", "1.67: empty", "1.70: empty"]}, "charge_correction_eV": 1.02, "nearest_atoms": ["Ca 0.00 0.00 3.72", "S 0.00 1.86 1.60", "S 1.61 -0.93 1.60", "S -1.61 -0.93 1.60", "W 0.00 0.00 0.06"]}, {"charge": 0, "method": "HSE06", "net_spin_μB": 2, "structure": "One Ca lies 2.11 Å beyond the sheet's outer plane of atoms, in line with a site of W along the normal, with 3 S at 2.81 Å and 1 W at 3.64 Å.", "largest_moments_μB": ["Ca 0.70", "W 0.15", "W 0.07", "W 0.07", "W 0.07", "W 0.07", "W 0.07"], "Bader_charges_e": ["Ca +1.04"], "electrons_spread_over_the_cell": 1, "one_electron_levels_in_the_gap_eV": {"HSE06": ["1.65: up, filled, 67% on Ca, 20% on S, 13% on W"], "r²SCAN+rVV10 with spin–orbit coupling": ["1.35: filled"]}, "nearest_atoms": ["Ca 0.00 0.00 3.69", "S 0.00 1.86 1.58", "S 1.61 -0.93 1.58", "S -1.61 -0.93 1.58", "W 0.00 0.00 0.05"], "next_states_found": [{"higher_by_eV": {"HSE06": 0.05}, "net_spin_μB": 0, "structure": "One Ca lies 2.22 Å beyond the sheet's outer plane of atoms, in line with a site of W along the normal, with 3 S at 2.87 Å and 1 W at 3.75 Å."}, {"higher_by_eV": {"HSE06": 0.12}, "net_spin_μB": 2, "structure": "One Ca lies 2.14 Å beyond the sheet's outer plane of atoms, in a hollow, with 3 S at 2.83 Å."}]}], "lowest_neutral_shapes_of_the_search": [{"method": "r²SCAN+rVV10, roughly, in the small cell", "above_the_lowest_eV": 0.0, "net_spin_μB": 2, "structure": "One Ca lies 2.05 Å beyond the sheet's outer plane of atoms, in line with a site of W along the normal, with 3 S at 2.72 and 2.78 (×2) Å and 1 W at 3.60 Å."}, {"method": "r²SCAN+rVV10, roughly, in the small cell", "above_the_lowest_eV": 0.11, "net_spin_μB": 2, "structure": "One Ca lies 2.05 Å beyond the sheet's outer plane of atoms, in a hollow, with 3 S at 2.75 (×2) and 2.77 Å and 1 W at 4.04 Å."}, {"method": "r²SCAN+rVV10, roughly, in the small cell", "above_the_lowest_eV": 0.23, "net_spin_μB": 0, "structure": "One Ca lies 1.69 Å beyond the sheet's outer plane of atoms, in a hollow, with 3 S at 2.50 and 2.58 (×2) Å and 3 W at 3.64 (×2) and 3.78 Å."}], "run_times": ["r²SCAN+rVV10 single point in our DFT code (48 atoms): 13 s on 4 vCPUs (AMD EPYC).", "r²SCAN+rVV10 rough relaxations of the search, up to eight in turn, in our DFT code, 17 runs (49 atoms): 153 to 1,575 s each on 4 vCPUs (AMD EPYC 9755).", "relaxations with a learned potential, and not DFT (49 atoms): 8 s on one shared H100.", "relaxations with the learned potential PET-MAD, and not DFT (49 atoms): 118 s on 16 vCPUs (AMD EPYC).", "r²SCAN+rVV10 single point in our DFT code, 5 runs (108 to 109 atoms): 21 to 138 s each on 16 vCPUs (AMD EPYC, Intel Xeon 6975P-C).", "r²SCAN+rVV10 relaxation in our DFT code, 14 runs (109 atoms): 57 to 630 s each on 16 vCPUs (AMD EPYC 9755, Intel Xeon 6975P-C).", "HSE06 single point in our DFT code (108 atoms): 15 s on one H200.", "HSE06 relaxation in our DFT code, 8 runs (109 atoms): 12 to 27 s each on one H100.", "HSE06 search for a lower electronic state in our DFT code, 4 runs (109 atoms): 28 to 77 s each on one H100.", "r²SCAN+rVV10 search for a lower electronic state in our DFT code, 4 runs (109 atoms): 217 to 1,169 s each on 16 vCPUs (AMD EPYC 9755, Intel Xeon 6975P-C).", "screened hybrid single point in our DFT code (108 atoms): 20 s on one H200.", "screened hybrid single point with a search for a lower electronic state in our DFT code, 3 runs (109 atoms): 34 to 113 s each on one H100.", "rev-vdW-DF2 single point in our DFT code (108 atoms): 19 s on 16 vCPUs (AMD EPYC).", "rev-vdW-DF2 relaxation with a search for a lower electronic state in our DFT code, 3 runs (109 atoms): 57 to 281 s each on 16 vCPUs (Intel Xeon 6975P-C).", "r²SCAN+rVV10 spin–orbit single point in our DFT code (108 atoms): 9 s on one H200.", "r²SCAN+rVV10 spin–orbit single point with a search for a lower electronic state in our DFT code, 3 runs (109 atoms): 15 to 45 s each on one H100."]}